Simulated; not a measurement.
{"formula": "NaGe2VO6", "space_group": "C2/c", "property": "band gap and magnetic moments under pressure", "method": {"name": "r²SCAN+U (U = 1 eV on V), from cells of slightly less and more volume with the shape and atoms relaxed, at 0 K", "program": "dft", "known_error": "In our tests of r²SCAN on nine mostly stiff crystals without moments, the gap's dE/d ln V was on average 1.0 eV from the measured one and its dE/dP 7 meV per GPa, though a soft crystal's error per GPa can be many times that, and those tests say nothing of a magnet's slopes."}, "notes": ["The remaining notes are on the crystal's structure and ground state.", "In our tests on oxides, the gap in r²SCAN with a U missed measured ones by 0.5 eV on average, and was about as often too wide as too narrow.", "r²SCAN+U can choose the wrong magnetic order, or give one to a crystal that really has none."], "caution": "Some of these results are doubtful; see the notes after them.", "structure": {"cell": {"a": 9.982, "b": 8.795, "c": 5.477, "beta": 105.53}, "sites": [["Na", "4e", 0, 0.1911, 0.25], ["Ge", "8f", 0.2119, 0.0965, 0.7672], ["V", "4e", 0, 0.5914, 0.25], ["O", "8f", 0.1069, 0.4147, 0.1357], ["O", "8f", 0.1352, 0.2704, 0.6731], ["O", "8f", 0.1403, 0.0231, 1.004]], "relaxed_in": "r²SCAN+U (U = 1 eV on V)", "starting_structure": "a measured one from the Crystallography Open Database"}, "values": {"gap_slope_with_pressure_meV_per_GPa": 4.9, "gap_slope_with_log_volume_eV": -0.45, "least_direct_gap_slope_with_log_volume_eV": -0.45, "log_moment_slope_with_log_volume": 0.1, "hydrostatic_bulk_modulus_GPa": 91.8}, "ground_state": {"method": "r²SCAN+U", "program": "dft", "energy_above_hull_meV_per_atom": 0, "band_gap_eV": 1.75, "magnetic_order": "antiferromagnetic"}, "notes_on_the_results": {"notes": ["With 2% less and more volume (steps of 0.02 in ln V), and the shape and atoms relaxed, in the same magnetic order, the pressure changes by +1.95 and −1.72 GPa, which is a bulk modulus of 91.8 GPa. Each 1% of volume changes a by 0.32%, b by 0.37% and c by 0.49%, and the angles too.", "The r²SCAN+U gap changes by +7 meV when squeezed and by −11 meV when stretched, so dE/d ln V is −0.45 eV and dE/dP is 4.9 meV per GPa.", "The gap stays direct, so the least direct gap has nearly the same slope.", "The integral of the spin density's size, which is 0.21 μB per atom, changes by −0.21% when squeezed and by +0.19% when stretched, so d ln m/d ln V is 0.10.", "A slope of under 1 eV in the volume is within the method's error, so even its sign is unsure."]}, "run_times": {"this_property": ["r²SCAN+U relaxation in a fixed cell, 7 runs (20 atoms, 180 k-points, spin-polarised): from 72 s (4 steps) to 3.7 min (5 steps) on 16 vCPUs (AMD EPYC), summing to 17 min.", "r²SCAN+U single point with band energies, 3 runs (20 atoms, 180 k-points, bands at 58 k-points, spin-polarised): 44 to 78 s each on 16 vCPUs (AMD EPYC), summing to 2.8 min.", "Together these used 5.2 vCPU-hours."]}}